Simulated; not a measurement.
{"formula": "PtSnSe", "space_group": "Pca2_1", "property": "point defect", "of": {"defect": "Cl on Se's site"}, "method": {"name": "r²SCAN supercell at one k-point, searched from several starting structures in PBEsol, corrected for its size, and set against HSE06's band edges", "program": "VASP 6.6.1, with our DFT code for the band edges and the permittivity, and pydefect 0.10.1 for the correction", "known_error": "Twenty donors' levels were 0.15 eV from measured ones on average, but the seven deeper than 0.1 eV were 0.4 off and the worst 1.4; formation energies were 0.5 eV off for Schottky and Frenkel pairs, nearly all in halides, and a like calculation of neutral oxygen vacancies was 0.8 eV off."}, "notes": ["Charges from +1 to −1 were calculated, in a supercell of 48 atoms whose images lie 10.9 Å apart. There, at one mean-value k-point, away from Γ, VASP relaxed ten defect structures with PBEsol, and then, with r²SCAN, the best at each charge that the defect held. A relaxation stops, often at its first step in the second functional, once it is predicted to gain under 4 meV more in the first or 8 meV in the second, and that gain is counted. One that runs out of steps may have up to 50 meV left. The size correction (after Kumagai and Oba) uses a static permittivity of 25 to 29 by axis.", "Cl₂ is taken as no richer than at 1000 K and 1 bar, and all else is at 0 K.", "Only the nearest neighbours are listed, so longer bonds may be left out."], "caution": "Some of these results are doubtful; see the notes after them.", "values": {"host_band_gap_eV": 0.64, "stable_charges": [1, 0], "further_charges_may_be_stable": true, "transition_levels": [{"charges": "+1/0", "above_valence_band_eV": 0.64, "below_conduction_band_eV": 0.0, "kind": "shallow donor"}], "formation_energy_with_fermi_level_at_valence_band_top_eV": {"+1": 0.16, "0": 0.8}, "formation_energy_with_fermi_level_in_mid_gap_eV": 0.48, "growth_for_these_energies": {"favours_the_defect": "most", "chemical_potentials_from_elements_at_0_K_eV": {"Cl": -1.2, "Se": -0.7}, "in_equilibrium_with": ["Cl₂ gas at 1000 K and 1 bar", "solid PtSn from the Materials Project"]}}, "structure": {"cell": {"a": 6.319, "b": 6.335, "c": 6.297}, "sites": [["Pt", "4a", 0.0009, 0.2457, 0], ["Sn", "4a", 0.1207, 0.6276, 0.1201], ["Se", "4a", 0.1223, 0.1286, 0.3783]], "relaxed_in": "r²SCAN", "starting_structure": "a calculated one from the Materials Cloud three-dimensional crystals database, as copied in the data set Massive Atomic Diversity"}, "ground_state": {"method": "r²SCAN", "program": "our DFT code", "energy_above_hull_meV_per_atom": 0, "magnetic_order": "none"}, "notes_on_the_results": {"notes": ["Aligned by the mean electrostatic potential, HSE06's valence-band top lies 0.18 eV below r²SCAN's, and its conduction-band bottom 0.03 eV above r²SCAN's, whose gap is 0.43 eV with the supercell's settings. These values leave out spin–orbit coupling, which hardly changes the ground state's gap. Unless it is said below, a deep level stays put while those edges move, so its depth changes by that edge's shift.", "The level (+1/0) is shallow: no deeper state of its electron was found by a search that began in PBEsol, and a hydrogen-like model with a calculated band mass of 0.18 free-electron masses binds it by under 0.01 eV.", "At a charge of +1, it has 3 Pt at 2.66 to 2.70 Å and 1 Sn at 2.72 Å, where Se had 3 Pt at 2.61 Å and 1 Sn at 2.66 Å.", "This method can miss carriers that trap themselves on low-spin Co in its oxides, so it may miss one on Pt here, and a shallow level may in truth be deep. At a charge of −1 the extra electrons spread widely from each of the search's usual starting structures that settled in PBEsol, whose conduction band lies too low. So four distorted starting structures were relaxed again at a k-point where that band lies 0.20 eV higher. None gave a settled structure with those electrons localised in the gap. A DX centre isn't ruled out.", "The remaining notes are on the crystal's structure and ground state.", "In r²SCAN, a gap as narrow as this crystal's is often half the real one, or less."]}, "run_times": {"this_property": ["Our DFT code, r²SCAN single point (12 atoms, 36 k-points): 12 s on 4 vCPUs (AMD EPYC).", "Our DFT code, HSE06 single point with band energies, 2 runs (12 atoms, 54 k-points): 1.8 min (bands at 1 k-point) and 2.9 min (bands at 6 k-points) on 16 vCPUs (AMD EPYC).", "Our DFT code, HSE06 single point (12 atoms, 54 k-points): 75 s on 16 vCPUs (AMD EPYC).", "Our DFT code, r²SCAN single point with band energies (12 atoms, 5×5×5 k-mesh, bands at 4 k-points): 19 s on 4 vCPUs (AMD EPYC).", "Our DFT code, r²SCAN DFPT Γ-point phonons, permittivity and Born charges with their ground state (12 atoms, 150 k-points, 576-point k-mesh for the density and further k-points of its own for the field's response): 5.6 min on 16 vCPUs (AMD EPYC).", "pydefect, finite-size charge corrections, 9 runs: 2 to 3 s each on 4 vCPUs (Intel Xeon), summing to 21 s.", "Its runs, timed or not, include those on the perfect crystal, and any on an element, but not those behind its hull of competing phases."]}}